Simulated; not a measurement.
{"formula": "TmCd", "space_group": "Pm-3m", "property": "relaxed structure and ground state", "method": {"name": "vdW-DF2", "program": "VASP 6.6.1", "in_general": "The crystal is relaxed with density functional theory in VASP, a plane-wave PAW code, using vdW-DF2, a nonlocal van der Waals functional, with spin. DFT starts from a learned potential's guess (PET-MAD or PET-OMat) where that lies near the starting structure, and from the starting structure too where the guess goes far. A few collinear magnetic orders are tried wherever a moment survives, and the relaxation keeps the starting symmetry unless such an order lowers it. All this is at 0 K, for perfectly ordered crystals, without zero-point energy, spin–orbit coupling or a Hubbard U. VASP gives the energies, forces and stresses, and our own optimiser moves the atoms and the cell, with the stress corrected for the finite cutoff.", "caveats": ["Holding 4f in the core can leave false steps in formation energy against La and Lu, which keep it in the valence. We haven't measured them in vdW-DF2. A frozen 4f shell overstates the lanthanides' contraction. In our r²SCAN tests against measured cells, insulators' volumes were typically 2% too large with Pr or Nd and 1 to 2% too small with Dy to Tm, against 0.5% too large with Y, La or Lu.", "Our PAW files hold the 4f electrons of Tm in the core, as those of a trivalent ion, so its 4f moments and levels are left out unless a method treats that shell by name."]}, "notes": ["Tm is calculated as trivalent, with its 4f electrons held in the core, so their moment and levels are left out.", "Holding 4f in the core can leave false steps in formation energy against La and Lu, which keep it in the valence. We haven't measured them in vdW-DF2. A frozen 4f shell overstates the lanthanides' contraction. In our r²SCAN tests against measured cells, insulators' volumes were typically 2% too large with Pr or Nd and 1 to 2% too small with Dy to Tm, against 0.5% too large with Y, La or Lu."], "structure": {"cell": {"a": 3.777}, "sites": [["Tm", "1a", 0, 0, 0], ["Cd", "1b", 0.5, 0.5, 0.5]], "relaxed_in": "vdW-DF2", "starting_structure": "a measured one from the Crystallography Open Database", "before_relaxation": {"space_group": "Pm-3m", "cell": {"a": 3.645}, "sites": [["Tm", "1a", 0, 0, 0], ["Cd", "1b", 0.5, 0.5, 0.5]]}}, "values": {"volume_Å3_per_atom": 26.94, "density_g_per_cm3": 8.67, "formation_energy_eV_per_atom": -0.237, "band_gap_eV": 0.0, "magnetic_order_without_4f_moments": "none"}, "measured": ["Measured at an unlisted temperature: a = 3.645 Å (Dopovidi Akademii Nauk Ukrains'koi RSR, page 1025, 1966; COD 1524774). The relaxed volume is 11.3% larger."], "notes_on_the_results": {"notes": ["Relaxed TmCd: space group Pm-3m, 2 atoms in the primitive cell, 26.94 Å³ per atom, 8.67 g/cm³", "Neighbours: Tm has 8 Cd at 3.27 Å and 6 Tm at 3.78 Å. Cd has 8 Tm at 3.27 Å and 6 Cd at 3.78 Å.", "Formation energy: −0.237 eV per atom, from hcp Tm (space group P6_3/mmc) and hcp Cd (space group P6_3/mmc).", "Magnetism: no moments. No lower state came from starting with parallel spins. Tm's 4f moment is left out, since its 4f electrons are held in the core.", "Band gap (vdW-DF2): none, so it is a metal. The density of states at the Fermi level, averaged over about 0.1 eV, is 1.09 per eV per atom."]}, "run_times": {"this_calculation": ["The learned potential PET-OMat, first guess at the structure, which DFT may not use (2 atoms): 10 s on 4 vCPUs (Intel Xeon).", "VASP, vdW-DF2 single point, 3 runs (2 atoms, light settings): from 9 s (686 k-points) to 18 s (5×5×5 k-mesh, spin-polarised) on 16 vCPUs, summing to 44 s.", "The learned potential PET-OMat, finite-difference Hessian to precondition DFT's relaxation, 2 runs (2 atoms): 10 s each on 4 vCPUs (Intel Xeon).", "VASP, vdW-DF2 relaxation, 2 runs (2 atoms, 3 steps): 36 s (864 k-points) and 45 s (2,048 k-points) on 16 vCPUs (Intel Xeon).", "VASP, vdW-DF2 single point with band energies (2 atoms, 864 k-points, bands at 85 k-points): 30 s on 16 vCPUs (AMD EPYC).", "Together these used 43 vCPU-minutes."]}}